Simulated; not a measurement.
{"formula": "C16H20Gd2O20S2", "space_group": "P-1", "property": "magnetocrystalline anisotropy and orbital moments", "method": {"name": "r²SCAN with spin–orbit coupling, in the projected form, by second variation, and then self-consistently", "program": "dft", "known_error": "On insulators of Gd and Eu in our tests, the results that passed our checks missed the measured anisotropy by up to 0.4 meV for each such atom. r²SCAN has no unique form for spins that can tilt. On 60 random magnets with small cells, in the DFT code but with older PAW data and coarser k-meshes, the spin–orbit part in its multicollinear form, which we trust less, differed from the projected form's by a median of 21%, and had the other sign for 6."}, "notes": ["These values belong to the calculated collinear order, which may well not be the real one, and another order would have others.", "A half-filled f shell has next to no orbital moment, so its own anisotropy is small. In our tests on gadolinium and on compounds of it and of europium, the results that passed our checks missed the measured anisotropy by up to 0.4 meV for each such atom in insulators, in r²SCAN, and by up to 1.8 in metals, in PBEsol.", "The anisotropy is for 0 K, and includes the dipolar energy. We haven't tested the orbital moments against measurements.", "The remaining notes are on the crystal's structure and ground state.", "The gap in r²SCAN+rVV10 is typically 20 to 30% too narrow, by our tests.", "r²SCAN+rVV10 can choose the wrong magnetic order, or give one to a crystal that really has none."], "caution": "Some of these results are doubtful; see the notes after them.", "structure": {"cell": {"a": 7.654, "b": 8.547, "c": 10.277, "alpha": 71.01, "beta": 87.17, "gamma": 68.71}, "sites": [["Gd", "2i", 0.1697, 0.2243, 0.1084], ["H", "2i", 0.2212, 0.2408, 0.6343], ["H", "2i", 0.2581, 0.8314, 0.4022], ["H", "2i", 0.2687, 0.3361, 0.3848], ["H", "2i", 0.2871, 0.6328, 0.2696], ["H", "2i", 0.2561, 0.5518, 0.0697], ["H", "2i", 0.3003, 0.0399, 0.4262], ["H", "2i", 0.4495, 0.3885, 0.1329], ["H", "2i", 0.4319, 0.8799, 0.9722], ["H", "2i", 0.425, 0.0525, 0.8605], ["H", "2i", 0.4685, 0.0769, 0.344], ["C", "2i", 0.0883, 0.9158, 0.0324], ["C", "2i", 0.1765, 0.417, 0.8079], ["C", "2i", 0.2081, 0.4841, 0.6593], ["C", "2i", 0.2171, 0.6524, 0.5924], ["C", "2i", 0.2292, 0.3706, 0.5832], ["C", "2i", 0.2463, 0.7041, 0.4529], ["C", "2i", 0.2552, 0.424, 0.4433], ["C", "2i", 0.2641, 0.5905, 0.3782], ["O", "2i", 0.0212, 0.8803, 0.7153], ["O", "2i", 0.0578, 0.5148, 0.8657], ["O", "2i", 0.0877, 0.7738, 0.0223], ["O", "2i", 0.2177, 0.935, 0.0887], ["O", "2i", 0.2674, 0.2555, 0.8752], ["O", "2i", 0.2936, 0.9233, 0.6023], ["O", "2i", 0.3173, 0.4224, 0.102], ["O", "2i", 0.3394, 0.0847, 0.3338], ["O", "2i", 0.3339, 0.6739, 0.8144], ["O", "2i", 0.5101, 0.0768, 0.111], ["S", "2i", 0.2175, 0.7924, 0.6879]], "relaxed_in": "r²SCAN+rVV10", "starting_structure": "a measured one from the Crystallography Open Database"}, "values": {"anisotropy_constant_MJ_per_m3": 0.048, "anisotropy_energy_meV_per_magnetic_atom": 0.088, "easy_axis": "[1 −0.87 0.29]", "hard_axis": "[0.25 0.61 1]", "direction_is_clear_of_the_known_error": false, "spin_magnetisation_T": 0.28, "orbital_moments_μB": {"spins along [1 −0.87 0.29]": {"Gd": 0.014}, "spins along [1 0.98 −0.89]": {"Gd": 0.014}}}, "ground_state": {"method": "r²SCAN+rVV10", "program": "dft", "energy_above_hull_meV_per_atom": 116, "magnetic_order": "ferromagnetic", "kind_of_order_is_decided_in_this_method": false}, "notes_on_the_results": {"notes": ["Spin–orbit coupling is added to the collinear state by second variation, and then self-consistently. In r²SCAN the spin moments within atomic spheres are Gd 6.88 μB. Without spin–orbit coupling, and on a rough k-mesh, the gap is about 3.8 eV. With the coupling, the narrowest in the self-consistent runs is 3.78 eV.", "The easiest direction comes out as [1 −0.87 0.29]. Spins along [1 0.98 −0.89] cost 0.088 meV per magnetic atom more, and along [0.25 0.61 1], the hardest, 0.134. The barrier between the first two is K = 0.048 MJ/m³. K is less than semilocal functionals can miss by for half-filled f shells, so which direction is easier isn't settled.", "In meV per magnetic atom, the energy along [1 0.98 −0.89] less that along [1 −0.87 0.29] is made of +0.059 from spin–orbit coupling in second variation, −0.001 from making it self-consistent and +0.030 from the dipolar fields between the atoms (without a sample's shape). Half the change in each element's spin–orbit energy is Gd +0.048, H +0.000, C +0.000, O +0.002, S +0.000. That splits what two elements cause together equally between them, and would add up to the first part if second order were exact.", "Orbital moments are means over a site's atoms, projected on orthogonalised (Löwdin) atomic orbitals, in second variation, and positive where parallel to the atom's spin.", "The anisotropy field 2|K|/M would be 0.43 T and the hardness 0.89, but no field, magnetic hardness or energy product is given as a value, since K's sign isn't settled.", "The dipolar part is summed over the spin density of the run without spin–orbit coupling. It leaves out each atom's field on itself, taking an atom to be all the points that lie nearest to it.", "In its projected form, r²SCAN sees the spin density only along the direction that is being tested, so a tilt of the spins away from that direction has no exchange field.", "The finest k-mesh has 144 points, with a smearing of 0.05 eV. The directions are compared by their free energies at that smearing. The PAW data and the cutoff, of 594 eV, are the defaults of the DFT code.", "The remaining notes are on the crystal's structure and ground state.", "Its volume ends 5% smaller than in the measured structure from which it began. The calculation leaves out thermal and zero-point expansion.", "The magnetic order is undecided, since the lowest states are too close to rank with confidence."]}, "run_times": {"this_property": ["r²SCAN single point (60 atoms, 18 k-points, spin-polarised): 85 s on 16 vCPUs (Intel Xeon).", "NumPy and SciPy, dipolar sum over the spin density: 1.7 min on 16 vCPUs (Intel Xeon).", "r²SCAN single point with force-theorem magnetic anisotropy, continued from the converged state, 2 runs (60 atoms, 18 k-points, spin-polarised): 99 s and 5.9 min (144-point k-mesh for the non-self-consistent bands) on 16 vCPUs (Intel Xeon).", "r²SCAN+SOC single point, 6 runs (60 atoms, 144 k-points, non-collinear): 7.1 to 11 min each on 16 vCPUs (Intel Xeon), summing to 54 min.", "Together these used 17 vCPU-hours."]}}